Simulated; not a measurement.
{"formula": "LiCa2C3H", "space_group": "P4/mbm", "property": "Seebeck coefficient against doping and temperature", "of": {"carriers": "electrons"}, "method": {"name": "Boltzmann equation at a constant relaxation time, on r²SCAN's bands with spin–orbit coupling", "program": "The DFT code and BoltzTraP2 26.3.1", "known_error": "In our only tests with gaps over 1 eV in r²SCAN, on three oxides and TiCoSb, whose gaps reach 2.2 eV, it fell short of all 14 measured coefficients, typically by a third."}, "notes": ["BoltzTraP2 interpolated the bands from 149 k-points that symmetry leaves distinct, and misses further points near the edges by about 1 meV.", "Each mass is that of one parabolic band with as many electrons and the same conductivity or Seebeck coefficient.", "The values without an axis are for grains of all orientations side by side.", "While one sign of carrier conducts, the coefficient depends on how the relaxation time changes with energy, and not on its length. The second set of values has scattering in proportion to the density of states, which in doped crystals missed measurements by more, nearly always falling short, and sometimes had the wrong sign.", "The highest power factor is sought among the dopings of 10¹⁷ to 10²¹ per cm³ that give the coefficient the carriers' own sign, and leave the Fermi level within 0.5 eV of the gap.", "Doping only moves the Fermi level in the static crystal's bands, which is crude at 10²¹ per cm³. Phonon drag and polarons are left out, and whether the crystal can be so doped or so heated isn't calculated.", "The remaining notes are on the crystal's structure and ground state.", "The gap in r²SCAN is typically 20 to 30% too narrow, by our tests."], "caution": "Some of these results are doubtful; see the notes after them.", "values": {"net_doping_per_cm3": [1e+18, 1e+19, 1e+20, 1e+21], "seebeck_coefficient_microvolt_per_K": {"300 K": [-578, -380, -187, -52], "600 K": [-658, -460, -264, -97], "900 K": [-708, -510, -314, -135]}, "seebeck_coefficient_with_scattering_by_density_of_states_microvolt_per_K": {"300 K": [-553, -356, -164, -28], "600 K": [-620, -422, -226, -55], "900 K": [-659, -461, -264, -80]}, "seebeck_coefficient_by_axis_microvolt_per_K": {"a": {"300 K": [-590, -392, -198, -55], "600 K": [-670, -472, -275, -102], "900 K": [-718, -520, -323, -139]}, "c": {"300 K": [-563, -365, -171, -43], "600 K": [-638, -440, -244, -86], "900 K": [-689, -491, -295, -124]}}, "conductivity_over_relaxation_time_1e18_per_ohm_m_s": {"300 K": [0.026, 0.26, 2.7, 30], "600 K": [0.028, 0.28, 2.8, 30], "900 K": [0.028, 0.28, 2.8, 28]}, "conductivity_over_relaxation_time_by_axis_1e18_per_ohm_m_s": {"a": {"300 K": [0.022, 0.22, 2.4, 32], "600 K": [0.026, 0.26, 2.7, 31], "900 K": [0.028, 0.28, 2.9, 30]}, "c": {"300 K": [0.033, 0.33, 3.2, 27], "600 K": [0.031, 0.31, 3.0, 26], "900 K": [0.028, 0.28, 2.8, 25]}}, "undoped_seebeck_coefficient_microvolt_per_K": {"900 K": 316}, "undoped_seebeck_coefficient_with_scattering_by_density_of_states_microvolt_per_K": {"900 K": 785}, "undoped_seebeck_coefficient_by_axis_microvolt_per_K": {"a": {"900 K": 452}, "c": {"900 K": -362}}, "undoped_conductivity_over_relaxation_time_1e18_per_ohm_m_s": {"900 K": 0.00048}, "undoped_conductivity_over_relaxation_time_by_axis_1e18_per_ohm_m_s": {"a": {"900 K": 0.0006}, "c": {"900 K": 0.00024}}, "undoped_carriers_of_each_sign_per_cm3": {"900 K": 5400000000000000.0}, "fermi_level_above_the_conduction_band_bottom_eV": {"300 K": [-0.11, -0.05, 0.02, 0.21], "600 K": [-0.27, -0.15, -0.02, 0.2], "900 K": [-0.45, -0.27, -0.08, 0.17]}, "conductivity_mass_in_electron_masses": {"300 K": [1.1, 1.1, 1.1, 0.93], "600 K": [1.0, 1.0, 1.0, 0.95], "900 K": [1.0, 1.0, 0.99, 1.0]}, "seebeck_mass_in_electron_masses": {"300 K": [1.9, 1.9, 1.9, 1.7], "600 K": [1.8, 1.8, 1.8, 1.7], "900 K": [1.8, 1.8, 1.8, 1.8]}, "highest_power_factor_over_relaxation_time_1e10_W_per_m_K2_s": {"300 K": 9.9, "600 K": 29, "900 K": 51}, "doping_at_that_power_factor_per_cm3": {"300 K": 2e+20, "600 K": 6e+20, "900 K": 1e+21}, "seebeck_coefficient_at_that_power_factor_microvolt_per_K": {"300 K": -137, "600 K": -124, "900 K": -137}, "gap_of_these_bands_eV": 1.56}, "structure": {"cell": {"a": 6.792, "c": 3.75}, "sites": [["Li", "2a", 0, 0, 0], ["Ca", "4h", 0.1815, 0.6815, 0.5], ["C", "2d", 0, 0.5, 0], ["C", "4g", 0.3624, 0.8624, 0], ["H", "2b", 0, 0, 0.5]], "relaxed_in": "r²SCAN", "starting_structure": "a measured one from the Crystallography Open Database"}, "ground_state": {"method": "r²SCAN", "program": "dft", "energy_above_hull_meV_per_atom": 0, "magnetic_order": "none"}, "notes_on_the_results": {"notes": ["The bands have a gap of 1.56 eV, against a gap of 1.56 eV without spin–orbit coupling.", "Within 0.3 eV of their bottom, the conduction bands have minima at a point near k = (0.07, 0.07, 0) (one valley), at Γ (one valley, 0.02 eV higher) and at Γ (one valley, 0.13 eV higher). Here k is in the reciprocal axes of the conventional cell. Valleys with a barrier of under 15 meV between them count as one.", "The undoped values hang on the gap, and the coefficient above all on the assumption that electrons and holes have the same relaxation time. At 900 K they hold only for a perfect crystal, since a real one's defects can outnumber so few carriers. At 900 K the coefficient can be tens of μV/K off, since the sums count no state over 18 kT from the Fermi level. At 300 and 600 K the gap is too wide for the sums to give them."]}, "run_times": {"this_property": ["r²SCAN+SOC single point with band energies, 3 runs (14 atoms, 48 k-points): from 11 s (bands at 36 k-points) to 17 s (bands at 84 k-points) on 16 vCPUs (AMD EPYC), summing to 44 s.", "BoltzTraP2, band interpolation and Boltzmann transport (14 atoms, 8 bands, 149 irreducible k-points): 3 s on 4 vCPUs (Intel Xeon).", "BoltzTraP2, band interpolation and search for valleys (14 atoms, 8 bands, 149 irreducible k-points): 2 s on 4 vCPUs (Intel Xeon).", "Together these used 12 vCPU-minutes."]}}